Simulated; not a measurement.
{"formula": "Cu5InGe", "space_group": "P4/mmm", "property": "optical response and colour of a metal", "method": {"name": "r²SCAN", "program": "dft", "known_error": "In our tests on 21 metals, its reflectance near 633 nm missed the measured one by 4 percentage points in the median, but by 19 to 28 in copper, TiN and AuAl₂, and in an earlier test by 38 in VN."}, "notes": ["The spectrum is that of independent particles, without local fields or spin–orbit coupling. The free electrons' damping isn't calculated, but taken as 0.1 eV. The transitions between bands are smeared by 0.1 eV, and their lifetimes, which would smooth peaks and dips, are left out.", "A reflectance is a flat surface's at normal incidence, and the colour is that of its mirror reflection in daylight. They and ε are means over polarisations. The film is free-standing and has that mean ε, and the sunlight is AM1.5G. The sphere is far smaller than the wavelength, and a value for a range is a mean over photon energy. The dip is the lowest clear local minimum from 390 to 750 nm, and its place is only rough.", "r²SCAN puts the filled d bands of Cu too high, so any transitions from them begin too low, in a true metal by some tenths of an eV.", "The lowest plasmon is taken as the first energy at which ε₁ rises through zero with an ε₂ under 2, or under 5 if that zero is sharp. The strongest peak of energy loss can lie far higher. Over 8 eV ε₁ often grazes zero, so the plasmon can be many eV wide, and another zero could have counted. Its energy hasn't been tested against measurement."], "structure": {"cell": {"a": 3.992, "c": 6.255}, "sites": [["Cu", "1a", 0, 0, 0], ["Cu", "4i", 0, 0.5, 0.2833], ["In", "1c", 0.5, 0.5, 0], ["Ge", "1b", 0, 0, 0.5]], "relaxed_in": "r²SCAN", "starting_structure": "a calculated one from the Alexandria database"}, "values": {"unscreened_plasma_energy_of_free_electrons_eV": 7.84, "least_unscreened_plasma_energy_over_polarisations_eV": 7.23, "polarisation_of_plasmon_and_onset": "across c", "lowest_plasmon_eV": 14.11, "interband_onset_eV": null, "reflectance_percent": {"450 nm": 52, "550 nm": 58, "633 nm": 73, "650 nm": 76}, "permittivity_at_633_nm": {"ε1": -10, "ε2": 8.5}, "dip_in_reflectance": {"wavelength_nm": 400, "reflectance_percent": 42}, "interband_ε2": {"0.5 eV": 43, "0.75 eV": 27, "1 eV": 14, "1.25 eV": 10, "1.5 eV": 10, "2 eV": 7.8, "3 eV": 8.2, "5 eV": 6.3}, "plasmonic_quality_−ε1/ε2_at_633_nm": 1.2, "colour_CIELAB": {"L*": 82, "a*": 7, "b*": 9, "C*": 12}, "sunlight_absorbed_by_an_opaque_piece_percent": 26, "daylight_through_a_10_nm_film_percent": 39, "width_of_hyperbolic_range_eV": 0.0, "absorption_of_a_small_sphere_in_water_um2_per_um3": {"400 to 700 nm": 26, "700 to 1350 nm": 2.7}, "mean_interband_ε2_from_800_to_2500_nm": 18}, "ground_state": {"method": "r²SCAN", "program": "dft", "energy_above_hull_meV_per_atom": 92, "magnetic_order": "none"}, "notes_on_the_results": {"notes": ["The free electrons' plasma energy is 7.84 eV (8.1 across c and 7.2 along c). The plasmon is given for light polarised across c, where the crystal conducts best. That polarisation's ε₁ first rises through zero at 3.10 eV, but with an ε₂ of 7.8 that is too damped to count as a plasmon. The lowest zero that is sharp, or has little loss, is the plasmon at 14.11 eV.", "Up to 8 eV, the mean ε₂ of the transitions between bands has a local peak of 10 at 3.3 eV. For light polarised across c, the ε₂ of the transitions between bands is already over 1 at 0.3 eV, the lowest energy that is looked at, so no onset is given. A clear window, in which it stays under 1 just above the plasmon, is looked for only where the plasmon lies under 5 eV.", "At 633 nm, by axis, ε is −11 + 5.6i across c and −9.6 + 14i along c. Depending on the polarisation, it reflects 77% across c and 65% along c, a contrast of 13 points by the unrounded values.", "Between 0.5 and 5 eV, a small sphere of it in water absorbs with its most prominent peak at 2.94 eV, where its cross-section for each volume is 38 μm² per μm³ and ε is −1.9 + 7.2i for the polarisation that absorbs most. By 5 eV that cross-section has risen further, to 83. The sphere's plasmon needs ε₁ near −3.5 and a small ε₂.", "From 3.10 eV to 3.28 eV, ε₁ is negative for one polarisation and positive for another. But to count as hyperbolic it has to be larger in size than ε₂ in both, and no such range is 0.05 eV wide. Within that stretch it comes nearest at 3.20 eV, where ε is 0.46 + 9.0i across c and −3.5 + 13i along c."]}, "run_times": {"this_property": ["r²SCAN single point with independent-particle optics (7 atoms, 576 k-points, 95 bands, k·p interpolation between the k-points): 65 s on 4 vCPUs (Intel Xeon)."]}}